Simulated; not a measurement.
{"formula": "KPdZrF7", "space_group": "Pnna", "property": "phonon spectrum", "method": {"name": "harmonic phonons by finite displacements in r²SCAN", "program": "The DFT code for the forces and phonopy 4.13 for the interpolation, with our own scripts for the force constants and sums", "known_error": "In our tests of r²SCAN on magnetic insulators, mostly with a U, the highest optical frequency at Γ, without any longitudinal shift, was typically 1% from the measured one and at worst 35% (17 crystals), and the entropy, which lacks the spins' part, up to 22% too low (4)."}, "notes": ["The force constants are from frozen waves at 8 distinct wavevectors, on a superlattice that is at least 12 Å across.", "Its magnetic state has less symmetry than its space group, as has any distortion that comes with it, which can split modes, and where it makes two kinds of one named point, the softer is listed.", "The LO–TO splitting is from Born charges and ε∞ found by perturbation theory with PBEsol+U, on the crystal as relaxed in PBEsol+U, with a U of 3.5 eV on Pd, so the longitudinal modes and the highest frequency are less sure than the rest.", "The sums over the modes are given whether or not the crystal survives to each temperature, and leave out anharmonicity, thermal expansion and the spins' part.", "An instability between the calculated wavevectors could be missed, as could a weak one to a uniform strain.", "The Debye temperature is that of a Debye spectrum with the same mean frequency, and can lie far from the usual one, which rests on the sound waves.", "The dispersion's lines are in the reciprocal axes of the conventional cell, and run from Γ up to the wave that doubles the primitive cell. A point with * is interpolated, which is least sure for the lowest branches, and can make a real mode imaginary. At ζ = 0 the longitudinal modes have their shift for that direction. The moments make some equivalent directions unlike. Each line is only one of those, and its indices don't say which. Only the lowest and the highest modes are listed, and … stands for the rest.", "Wavevectors q are in the reciprocal axes of the conventional cell.", "The remaining notes are on the crystal's structure and ground state.", "r²SCAN can choose the wrong magnetic order, or give one to a crystal that really has none."], "caution": "The crystal's structure or ground state is in some doubt; see the notes after the results.", "structure": {"cell": {"a": 11.458, "b": 7.946, "c": 6.34}, "sites": [["K", "4c", 0.25, 0, 0.228], ["Pd", "4d", 0.5983, 0.25, 0.25], ["Zr", "4d", 0.9069, 0.25, 0.25], ["F", "4d", 0.0814, 0.25, 0.25], ["F", "8e", 0.0467, 0.6729, 0.0534], ["F", "8e", 0.1064, 0.511, 0.6374], ["F", "8e", 0.2459, 0.7024, 0.9344]], "relaxed_in": "r²SCAN", "starting_structure": "a calculated one from the Materials Project"}, "values": {"has_imaginary_modes": false, "highest_frequency_cm-1": 588, "optical_frequencies_at_gamma_cm-1": [32, 32, 39, 59, 60, 63, 63, 70, 73, 74, 81, 84, 84, 88, 89, 89, 89, 93, 99, 100, 100, 109, 109, 114, 116, 123, 123, 124, 124, 125, 126, 127, 132, 135, 137, 138, 139, 140, 144, 145, 146, 155, 158, 160, 163, 173, 177, 179, 183, 185, 190, 193, 194, 197, 202, 209, 217, 218, 221, 222, 233, 242, 245, 246, 249, 254, 258, 263, 278, 282, 289, 294, 296, 296, 306, 309, 311, 314, 314, 318, 321, 325, 331, 353, 360, 362, 363, 385, 387, 389, 390, 400, 411, 415, 417, 431, 434, 434, 434, 438, 442, 455, 459, 459, 461, 467, 469, 480, 481, 499, 503, 530, 548, 565, 573, 578, 587], "frequencies_at_zone_boundary_cm-1": {"q = (1/2, 0, 0)": [20, 20, 35, 35, 48, 48, 57, 57, 72, 72, 74, 74, 77, 77, 88, 88, 93, 93, 94, 94, 96, 96, 97, 97, 105, 105, 115, 115, 115, 115, 124, 124, 124, 124, 130, 130, 132, 132, 138, 138, 142, 142, 146, 146, 155, 155, 159, 159, 174, 174, 182, 182, 189, 189, 195, 195, 202, 202, 211, 211, 228, 228, 238, 238, 238, 238, 243, 243, 260, 260, 262, 262, 284, 284, 296, 296, 302, 302, 311, 311, 315, 315, 323, 323, 340, 340, 350, 350, 375, 375, 390, 390, 396, 396, 407, 407, 427, 427, 432, 432, 434, 434, 442, 442, 456, 456, 460, 460, 465, 465, 491, 491, 509, 509, 547, 547, 576, 576, 588, 588], "q = (0, 1/2, 0)": [34, 34, 39, 39, 49, 49, 63, 63, 77, 77, 78, 78, 80, 80, 87, 87, 88, 88, 89, 89, 96, 96, 97, 97, 107, 107, 109, 109, 121, 121, 126, 126, 128, 128, 129, 129, 136, 136, 137, 137, 145, 145, 145, 146, 151, 151, 168, 168, 173, 173, 185, 185, 186, 186, 196, 196, 198, 198, 212, 212, 230, 230, 235, 235, 247, 247, 260, 260, 266, 266, 269, 269, 276, 276, 280, 280, 297, 297, 308, 309, 310, 310, 317, 317, 328, 328, 359, 359, 362, 362, 387, 387, 395, 395, 395, 395, 415, 415, 424, 424, 434, 434, 435, 435, 461, 461, 461, 461, 488, 488, 491, 491, 542, 543, 559, 559, 571, 571, 583, 583], "q = (0, 0, 1/2)": [37, 37, 55, 55, 62, 62, 65, 65, 71, 71, 72, 72, 84, 84, 88, 88, 88, 88, 91, 91, 97, 97, 100, 100, 110, 110, 112, 112, 118, 118, 119, 119, 125, 125, 127, 127, 137, 137, 140, 140, 148, 148, 149, 149, 152, 152, 154, 154, 164, 164, 166, 166, 196, 196, 201, 201, 203, 203, 209, 209, 213, 213, 230, 230, 243, 243, 254, 254, 269, 269, 270, 270, 284, 284, 287, 287, 298, 298, 310, 311, 318, 318, 321, 321, 336, 336, 346, 346, 367, 367, 367, 367, 407, 407, 410, 410, 418, 418, 429, 429, 451, 451, 453, 453, 456, 456, 457, 457, 491, 491, 502, 502, 516, 516, 529, 529, 568, 568, 570, 570], "q = (1/2, 0, 1/2)": [39, 39, 45, 45, 58, 58, 62, 62, 68, 68, 74, 74, 80, 80, 85, 85, 85, 85, 96, 96, 97, 97, 106, 106, 106, 106, 114, 114, 116, 116, 122, 122, 126, 126, 129, 129, 133, 133, 140, 140, 151, 151, 151, 151, 157, 157, 160, 160, 165, 165, 178, 178, 187, 187, 195, 195, 200, 200, 208, 208, 217, 217, 229, 229, 247, 247, 249, 249, 257, 257, 277, 277, 286, 286, 289, 289, 302, 302, 307, 307, 317, 317, 318, 318, 339, 339, 351, 351, 368, 368, 368, 368, 404, 404, 411, 411, 419, 419, 424, 424, 450, 450, 453, 453, 454, 454, 459, 459, 473, 473, 507, 507, 522, 522, 532, 532, 569, 569, 570, 570], "q = (1/2, 1/2, 0)": [46, 46, 46, 46, 62, 62, 62, 62, 77, 77, 77, 77, 84, 84, 84, 84, 91, 91, 91, 91, 99, 99, 99, 99, 106, 106, 106, 106, 120, 120, 120, 120, 128, 128, 128, 128, 134, 134, 134, 134, 140, 140, 140, 140, 155, 155, 155, 155, 177, 177, 177, 177, 193, 193, 193, 193, 212, 212, 212, 212, 233, 233, 233, 233, 254, 254, 254, 254, 263, 263, 264, 264, 277, 277, 277, 277, 303, 303, 303, 303, 315, 315, 315, 315, 345, 345, 345, 345, 380, 380, 380, 380, 394, 394, 394, 394, 420, 420, 420, 420, 434, 434, 434, 434, 461, 461, 461, 461, 490, 490, 490, 490, 548, 548, 548, 548, 580, 580, 580, 580], "q = (1/2, 1/2, 1/2)": [48, 48, 53, 53, 65, 65, 70, 70, 72, 72, 76, 76, 78, 78, 87, 87, 91, 91, 95, 95, 96, 96, 102, 102, 109, 109, 109, 109, 117, 117, 122, 122, 132, 132, 134, 134, 135, 135, 135, 135, 138, 138, 153, 153, 155, 155, 161, 161, 166, 166, 182, 182, 185, 185, 194, 194, 210, 210, 213, 213, 217, 217, 231, 231, 248, 248, 259, 259, 270, 270, 275, 275, 275, 275, 276, 276, 293, 293, 303, 303, 313, 313, 315, 315, 345, 345, 346, 346, 366, 366, 366, 366, 406, 406, 409, 409, 415, 415, 422, 422, 445, 445, 452, 452, 455, 455, 458, 458, 491, 491, 499, 499, 538, 538, 550, 550, 570, 570, 571, 571], "q = (0, 1/2, 1/2)": [56, 56, 63, 63, 65, 66, 68, 68, 78, 78, 81, 81, 85, 85, 86, 86, 88, 88, 91, 91, 92, 92, 103, 103, 105, 105, 108, 108, 118, 118, 126, 126, 129, 129, 131, 131, 137, 137, 137, 137, 141, 141, 143, 143, 153, 153, 154, 154, 165, 165, 173, 173, 190, 190, 206, 206, 207, 207, 214, 214, 218, 218, 231, 231, 254, 254, 259, 259, 269, 269, 273, 273, 274, 274, 277, 277, 292, 292, 301, 301, 316, 316, 318, 318, 342, 342, 342, 342, 365, 365, 366, 366, 405, 405, 412, 412, 415, 415, 425, 425, 445, 445, 453, 453, 455, 455, 457, 457, 494, 494, 503, 503, 536, 536, 548, 548, 569, 569, 569, 569]}, "dispersion_cm-1": {"(ζ, 0, 0)": {"ζ = 0": [0, 0, 0, 32, 32, 39, 59, 60, 63, 63, 70, 73, 74, 81, 83, 83, 88, 89, "…", 548, 573, 578, 587, 587], "ζ = 1/4*": [11, 20, 28, 34, 40, 43, 56, 58, 61, 70, 72, 76, 78, 80, 81, "…", 546, 548, 574, 577, 588, 588], "ζ = 1/2": [20, 20, 35, 35, 48, 48, 57, 57, 72, 72, 74, 74, 77, 77, 88, 88, 93, 93, 94, 94, 96, 96, 97, 97, 105, 105, 115, 115, 115, 115, "…", 491, 491, 509, 509, 547, 547, 576, 576, 588, 588]}, "(0, ζ, 0)": {"ζ = 0": [0, 0, 0, 32, 34, 39, 59, 62, 63, 63, 70, 73, 74, 81, 84, 85, 88, "…", 565, 573, 575, 578, 587], "ζ = 1/4*": [17, 19, 38, 48, 48, 49, 56, 58, 59, 70, 70, 76, 77, 83, 83, "…", 567, 572, 573, 580, 586], "ζ = 1/2": [34, 34, 39, 39, 49, 49, 63, 63, 77, 77, 78, 78, 80, 80, 87, 87, 88, 88, 89, 89, 96, 96, 97, 97, 107, "…", 543, 559, 559, 571, 571, 583, 583]}, "(0, 0, ζ)": {"ζ = 0": [0, 0, 0, 32, 32, 39, 59, 60, 63, 63, 72, 73, 74, 81, 83, 83, 89, 89, "…", 548, 565, 573, 578, 587], "ζ = 1/4*": [21, 37, 38, 40, 50, 52, 64, 67, 69, 69, 71, 74, 77, 78, 84, "…", 544, 565, 572, 575, 577], "ζ = 1/2": [37, 37, 55, 55, 62, 62, 65, 65, 71, 71, 72, 72, 84, 84, 88, 88, 88, 88, 91, 91, 97, 97, 100, 100, 110, 110, 112, 112, 118, 118, "…", 502, 502, 516, 516, 529, 529, 568, 568, 570, 570]}}, "density_of_states": {"bin_width_cm-1": 40, "percent_of_modes": [1, 10, 14, 14, 7, 7, 8, 9, 4, 4, 7, 6, 3, 3, 3]}, "mean_frequency_cm-1": 250, "mean_frequency_by_element_cm-1": {"K": 110, "Pd": 163, "Zr": 243, "F": 284}, "debye_temperature_of_the_mean_frequency_K": 480, "widest_gap_cm-1": 0, "zero_point_energy_meV_per_atom": 46.6, "vibrational_free_energy_meV_per_atom": {"50 K": 46, "100 K": 43, "200 K": 28, "298 K": 4, "600 K": -110, "1000 K": -318}, "vibrational_entropy_J_per_K_mol_atoms": {"50 K": 2.9, "100 K": 8.9, "200 K": 19.5, "298 K": 27.5, "600 K": 43.6, "1000 K": 56.0}, "isochoric_heat_capacity_J_per_K_mol_atoms": {"50 K": 5.6, "100 K": 11.8, "200 K": 18.6, "298 K": 21.5, "600 K": 24.0, "1000 K": 24.6}, "isochoric_specific_heat_at_298_K_J_per_g_K": 0.582, "mean_on_site_force_constant_N_per_m": {"K": 32, "Pd": 225, "Zr": 448, "F": 116}, "rms_displacement_along_one_axis_at_298_K_Å": {"K": 0.151, "Pd": 0.094, "Zr": 0.089, "F": 0.139}, "rms_displacement_along_one_axis_at_0_K_Å": {"K": 0.067, "Pd": 0.038, "Zr": 0.037, "F": 0.069}, "rms_displacement_by_axis_at_298_K_Å": {"K": {"a": 0.179, "b": 0.148, "c": 0.122}, "Pd": {"a": 0.079, "b": 0.098, "c": 0.103}, "Zr": {"a": 0.081, "b": 0.094, "c": 0.092}, "F": {"a": 0.121, "b": 0.162, "c": 0.131}}}, "ground_state": {"method": "r²SCAN", "program": "dft", "energy_above_hull_meV_per_atom": 20, "magnetic_order": "antiferromagnetic"}, "notes_on_the_results": {"notes": ["The optical frequencies at Γ are without the shift of the longitudinal modes, which takes none above the highest.", "The zone's boundary is listed only where a wave doubles the cell. The softest mode there has 40% of its kinetic energy on F, 32% on Pd and 22% on Zr, and moves the atoms mostly along b. F moves furthest.", "The spectrum has no gap wider than 6 cm⁻¹.", "The forces are those of its calculated antiferromagnetic order at 0 K.", "The remaining notes are on the crystal's structure and ground state.", "Without a U, the gap in r²SCAN of a compound with moments on an open d shell can be several times too narrow."]}, "run_times": {"this_property": ["r²SCAN single point, 274 runs (spin-polarised): from 50 s (80 atoms, 32 k-points) to 17 min (160 atoms, 16 k-points) on 16 vCPUs, summing to 25 h.", "PBEsol+U single point, 2 runs (80 atoms, spin-polarised): 26 s (8 k-points) and 49 s (36 k-points) on 16 vCPUs (Intel Xeon).", "PBEsol+U relaxation (80 atoms, 8 k-points, spin-polarised, 7 steps): 58 s on 16 vCPUs (Intel Xeon).", "PBEsol+U single point with band energies, 3 runs (80 atoms, 36 k-points, spin-polarised): from 36 s (bands at 10 k-points) to 1.7 min (bands at 33 k-points) on 16 vCPUs, summing to 3.3 min.", "PBEsol+U DFPT permittivity and Born charges with their ground state (80 atoms, 16 k-points, further k-points of its own for the field's response, spin-polarised): 6.7 min on 16 vCPUs (Intel Xeon).", "phonopy, phonon spectrum and thermal properties from given force constants (40 atoms): 30 s on 4 vCPUs (Intel Xeon).", "phonopy, phonon density of states from given force constants (40 atoms): 4 s on 4 vCPUs (Intel Xeon).", "phonopy, phonon dispersion from given force constants (40 atoms): 3 s on 4 vCPUs (Intel Xeon).", "Together these used 398 vCPU-hours."]}}